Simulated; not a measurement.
{"formula": "IrBrCl3", "space_group": "Cc", "property": "Mössbauer parameters", "of": {"nucleus": "193Ir"}, "method": {"name": "r²SCAN+rVV10", "program": "dft", "known_error": "These runs use the DFT code's usual PAW data, as the ground state did."}, "notes": ["The hyperfine field rests on the calculated magnetic order, leaves out its orbital and dipolar parts, which can be as large, and isn't given as a value. It has hardly been tested at this nucleus, and may be several times off.", "Spin–orbit coupling is left out, which can move the gradients at and beside Ir. In our tests it moved some heavy elements' by next to nothing, and Bi's in Bi₂Se₃ by over half.", "The gradients are those of the magnetic state, whose order, uneven filling of the orbitals or slight distortion can give a site a gradient or an asymmetry that the structure's symmetry forbids.", "The gradient at Ir depends on how its open d shell is filled, which spin–orbit coupling, left out here, can change. In our tests on four salts of Fe with nearly degenerate d orbitals, the splittings were mostly 1.6 to 3 times too large.", "The remaining notes are on the crystal's structure and ground state.", "Without a U, r²SCAN+rVV10 can turn an insulating oxide or halide with moments into a metal.", "The magnetic orders were compared without spin–orbit coupling, which is strong on Ir, and can change which is lowest.", "r²SCAN+rVV10 can give a metal moments that are too large, or that the real one lacks, and can choose the wrong order."], "values": {"sites": {"Ir": {"isomer_shift_mm_per_s": -1.13, "quadrupole_splitting_mm_per_s": -2.1, "Vzz_1e21_V_per_m2": -13.4, "asymmetry": 0.31, "contact_hyperfine_field_T": null}}}, "structure": {"cell": {"a": 6.915, "b": 13.905, "c": 6.028, "beta": 124.92}, "sites": [["Ir", "4a", 0, 0.0655, 0], ["Br", "4a", 0.2545, 0.1839, 0.0082], ["Cl", "4a", 0.2228, 0.06, 0.475], ["Cl", "4a", 0.2559, 0.3227, 0.4877], ["Cl", "4a", 0.2733, 0.4411, 0.0242]], "relaxed_in": "r²SCAN+rVV10", "starting_structure": "a calculated one from the Alexandria database"}, "ground_state": {"method": "r²SCAN+rVV10", "program": "dft", "energy_above_hull_meV_per_atom": 57, "magnetic_order": "antiferromagnetic", "kind_of_order_is_decided_in_this_method": false}, "notes_on_the_results": {"notes": ["The parameters are for atoms at rest. Velocities are for the γ ray of 73 keV. The splitting has the sign of eQVzz, for the ground level's tabulated quadrupole moment Q of +751 mb (Stone, IAEA, INDC(NDS)-0833, 2021).", "At Ir the calculation gives a contact hyperfine field of size 15.6 to 16.7 T.", "By Löwdin's projections in the DFT code, Ir's d orbitals hold 7.52 electrons, and dxy + dx²−y² − (dxz + dyz)/2 − dz² is −0.21, with z along the axis of Vzz. These counts move charge from anions to cations, so they compare only between sites with like neighbours, and to about 0.03 electron. A positive imbalance makes Vzz more positive, but uneven p orbitals, which aren't counted, often outweigh it.", "The isomer shift is against Ir metal, from the density at the nucleus by a straight line that is fitted to the measured shifts of 7 sites. So few sites make the known error itself unsure, and five of them are complex ions, which we calculated in salts of our own choice."]}, "run_times": {"this_property": ["r²SCAN+rVV10 single point with electric field gradients (20 atoms, 432 k-points, spin-polarised): 5.2 min on 16 vCPUs (Intel Xeon).", "r²SCAN+rVV10 single point with electric field gradients on a coarser k-mesh as a check (20 atoms, 192 k-points, spin-polarised): 2.5 min on 16 vCPUs (Intel Xeon).", "r²SCAN+rVV10 single point (20 atoms, 192 k-points, spin-polarised): 5.6 min on 16 vCPUs (Intel Xeon).", "Together these used 3.5 vCPU-hours."]}}